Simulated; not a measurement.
{"formula": "CuZn2SeO6", "space_group": "C2/c", "property": "refractive index and optical absorption", "method": {"name": "r²SCAN by independent particles, moved to HSE06's gap, without excitons, local fields, phonons or spin–orbit coupling", "program": "dft", "known_error": "We have no test on magnets, and in our tests on 54 other crystals with direct gaps over 1.2 eV, it missed the refractive index measured below the gap by 3% on average."}, "notes": ["The onsets share the error of HSE06's gap. In our tests on nine magnetic oxides of copper, HSE06's gap was always wider than the measured one, by 1.4 eV on average.", "The remaining notes are on the crystal's structure and ground state.", "r²SCAN can choose the wrong magnetic order, or give one to a crystal that really has none."], "caution": "Some of these results are doubtful; see the notes after them.", "values": {"refractive_index_at_long_wavelengths": 1.99, "electronic_permittivity": 3.98, "refractive_index_at_589_nm": 2.05, "refractive_index_at_589_nm_by_polarisation": {"at 22° from a": 1.98, "at 18° from c": 2.05, "along b": 2.11}, "birefringence_at_long_wavelengths": 0.107, "birefringence_at_589_nm": 0.125, "abbe_number": 22, "onset_of_direct_absorption_at_1_per_μm_eV": 3.21, "onset_above_band_gap_eV": 0.47, "onset_of_direct_absorption_at_10_per_μm_eV": 3.78, "direct_absorption_at_589_nm_per_μm": 0, "efficiency_of_an_ideal_solar_cell_0.5_μm_thick_by_direct_absorption_percent": 2.3}, "structure": {"cell": {"a": 9.332, "b": 8.584, "c": 5.316, "beta": 93.59}, "sites": [["Cu", "4e", 0, 0.0825, 0.25], ["Zn", "8f", 0.1782, 0.3981, 0.287], ["Se", "4e", 0, 0.7436, 0.25], ["O", "8f", 0.0936, 0.2446, 0.0588], ["O", "8f", 0.1143, 0.0974, 0.6451], ["O", "8f", 0.1237, 0.3967, 0.6427]], "relaxed_in": "r²SCAN", "starting_structure": "a calculated one from the Alexandria database"}, "ground_state": {"method": "r²SCAN", "program": "dft", "energy_above_hull_meV_per_atom": 74, "magnetic_order": "antiferromagnetic"}, "notes_on_the_results": {"notes": ["Every transition is moved up by 1.92 eV, which makes the least direct gap 2.78 eV, as in HSE06. The band gap in HSE06 is 2.74 eV, and without phonons nothing is absorbed between the two.", "The transition across r²SCAN's least direct gap is forbidden or nearly so: its Kane energy 2|p|²/m is under 0.01 eV. The first transition at that point whose mean Kane energy is 1 eV or more lies 1.62 eV higher.", "Direct absorption that is under 1 per μm, but can still matter in a thick piece, begins at the least direct gap of 2.78 eV.", "The polarisations' onsets lie close together: their spread, from where one reaches 1 per μm to where all do, is 0.07 eV.", "Up to 10 eV, the mean ε₂, smoothed by 0.1 eV, has peaks of 0.42 at 3.3 eV, 0.67 at 3.8 eV, 2.8 at 5.2 eV and 2.7 at 9.2 eV.", "Sunlight (AM1.5G) offers 3.7 mA/cm² above the band gap of 2.74 eV, of which a film 500 nm thick on a mirror, with no reflection at its front, absorbs 1.0. With only the radiative loss of a perfect absorber with that gap, a film's efficiency would be 2.3%. That is as uncertain as the absorption near the edge.", "The shift exceeds the gap that it corrects, so the strength of the absorption near the edge is uncertain. Where that absorption is strong, the index is uncertain too, even at long wavelengths. In a magnet one shift for all transitions is crude, and those within an ion's own shell, which colour many such crystals, are missing.", "The remaining notes are on the crystal's structure and ground state.", "Without a U, the gap in r²SCAN of a compound with moments on an open d shell can be several times too narrow."]}, "run_times": {"this_property": ["HSE06 single point with band energies (40 atoms, 16 k-points, bands at 5 k-points, spin-polarised): 77 s on 32 vCPUs (AMD EPYC).", "r²SCAN single point with independent-particle optics (40 atoms, 112 k-points, 56-point k-mesh for the optics, 291 bands, k·p interpolation between the k-points, spin-polarised): 2.9 min on 16 vCPUs (AMD EPYC).", "r²SCAN single point with independent-particle optics (40 atoms, 112 k-points, 1 k-point for the optics, 49 empty bands, spin-polarised): 95 s on 16 vCPUs (AMD EPYC).", "Together these used 1.9 vCPU-hours."]}}